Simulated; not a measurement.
{"formula": "K2PtCl4", "space_group": "P4/mmm", "property": "a calculation that gave no result", "of": {"calculation": "a search for hops corrected by DFT", "settings": {"ion": "Cl", "by": "interstitial", "directions": 3}}, "method": {"name": "a search for hops corrected by DFT, for the crystal as relaxed in r²SCAN+rVV10", "program": "UPET 0.3.1, and the DFT code"}, "notes": ["The remaining notes are on the crystal's structure and ground state.", "In our tests on compounds of Rh, Ir, Pd, Pt or Au with oxygen or a halogen, the gap in r²SCAN+rVV10 was typically 30 to 50% narrower than HSE06's, which may itself be too wide.", "With spin–orbit coupling a gap in r²SCAN+rVV10 is usually too narrow, so it needn't be nearer the real one than the gap without."], "structure": {"cell": {"a": 6.958, "c": 4.045}, "sites": [["K", "2e", 0, 0.5, 0.5], ["Pt", "1a", 0, 0, 0], ["Cl", "4j", 0.2351, 0.2351, 0]], "relaxed_in": "r²SCAN+rVV10", "starting_structure": "a measured one from the Crystallography Open Database"}, "ground_state": {"method": "r²SCAN+rVV10", "program": "dft", "energy_above_hull_meV_per_atom": 16, "magnetic_order": "none"}, "notes_on_the_results": {"notes": ["No barrier is given for interstitial Cl in all three directions, since DFT didn't settle the saddle in 10 steps from the learned potential's structure. The search ran in the learned potential PET-MAD, in a supercell of 56 atoms that repeats every 12.7 Å, with the crystal's lattice held. The interstitial is made by adding Cl⁻, against a uniform background charge. As the potential relaxes it in this supercell, without DFT, the interstitial can rest in several forms. Form A is at (0.00, 0.00, 0.50), with 2 Pt at 2.44 Å, 4 K at 3.37 Å and 8 Cl at 3.31 Å. Form B, which is 0.09 eV higher, is at (0.50, 0.50, 0.50), with 4 K at 3.16 Å and 8 Cl at 3.44 Å. In r²SCAN+rVV10, form B is the lowest, and form A is 1.33 eV higher. Energies are counted from the interstitial's lowest form, and the potential's values, in the same supercell, are in brackets. Those values, all of the potential's other figures below and the lengths of the hops come from structures that the potential relaxed and DFT didn't. The potential's figures are counted from its own lowest form, which it puts 0.09 eV below the one that is lowest in r²SCAN+rVV10. The interstitial's hop calculated in r²SCAN+rVV10 is one from form B to form A, in which 2 atoms move together, by 3.29 and 3.06 Å, with its saddle at 1.81 eV (1.49). DFT's steps broke off before they had settled the saddle at 1.81 eV, so that energy is only the last step's, and is no result. For the lowest interstitial, DFT's energy is that of a structure which the potential relaxed and DFT didn't. The potential's own energies, on structures that it relaxed and DFT didn't, give 1.49 eV in this supercell. Taken as they stand, DFT's give a path in all three directions at 1.81 eV. That figure comes from a run that broke down, so it is no result. Within one search, any second potential only recalculates the energies, with no atom moved, and its figures aren't given here."]}, "run_times": {"this_calculation": ["The learned potential PET-MAD, relaxations and nudged elastic bands for an interstitial's hops, then single points of the smaller cell in PET-OMat (57 atoms, at least 5 paths, minima and saddles relaxed again with 225 atoms): 57 min on 16 vCPUs (AMD EPYC).", "The learned potential PET-MAD, finite-difference Hessian to precondition DFT's steps, 3 runs (57 atoms): 44 to 47 s each on 4 vCPUs (AMD EPYC), summing to 2.3 min.", "r²SCAN+rVV10 single point, 16 runs (57 atoms, 1 k-point, charged cell): 27 to 40 s each on 4 vCPUs, summing to 8.2 min.", "Together these used 16 vCPU-hours."]}}